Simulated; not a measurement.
{"formula": "Y2Te4O11", "space_group": "C2/c", "property": "Seebeck coefficient against doping and temperature", "of": {"carriers": "holes"}, "method": {"name": "Boltzmann equation at a constant relaxation time, on HSE06's bands with spin–orbit coupling, as our own script fitted them to its levels and r²SCAN's", "program": "The DFT code and BoltzTraP2 26.3.1", "known_error": "In our only tests with gaps over 1 eV in r²SCAN, on three oxides and TiCoSb, whose gaps reach 2.2 eV, it fell short of all 14 measured coefficients, typically by a third. Our checks add no k-points between the lines that a note describes, so a value can occasionally be off by several times what they show, above all where many bands cross near an edge, as in a supercell."}, "notes": ["Each mass is that of one parabolic band with as many holes and the same conductivity or Seebeck coefficient.", "The values without an axis are for grains of all orientations side by side. In so low a symmetry the axes are the conductivity's principal ones, which are found anew at each doping and temperature.", "While one sign of carrier conducts, the coefficient depends on how the relaxation time changes with energy, and not on its length. The second set of values has scattering in proportion to the density of states, which in doped crystals missed measurements by more, nearly always falling short, and sometimes had the wrong sign.", "The highest power factor is sought among the dopings of 10¹⁷ to 10²¹ per cm³ that give the coefficient the carriers' own sign, and leave the Fermi level within 0.5 eV of the gap.", "Doping only moves the Fermi level in the static crystal's bands, which is crude at 10²¹ per cm³. Phonon drag and polarons are left out, and whether the crystal can be so doped or so heated isn't calculated.", "The remaining notes are on the crystal's structure and ground state.", "The gap in r²SCAN is typically 20 to 30% too narrow, by our tests."], "values": {"net_doping_per_cm3": [1e+18, 1e+19, 1e+20, 1e+21], "seebeck_coefficient_microvolt_per_K": {"300 K": [643, 445, 257, 102], "600 K": [739, 541, 344, 154], "900 K": [779, 581, 383, 188]}, "seebeck_coefficient_with_scattering_by_density_of_states_microvolt_per_K": {"300 K": [552, 354, 163, 22], "600 K": [675, 477, 282, 117], "900 K": [747, 549, 352, 175]}, "seebeck_coefficient_by_axis_microvolt_per_K": {"best conducting": {"300 K": [650, 452, 264, 107], "600 K": [740, 542, 345, 153], "900 K": [774, 576, 377, 180]}, "second": {"300 K": [621, 423, 234, 82], "600 K": [736, 538, 342, 164], "900 K": [795, 597, 400, 212]}, "third": {"300 K": [616, 419, 228, 71], "600 K": [728, 530, 334, 158], "900 K": [803, 604, 408, 225]}}, "conductivity_over_relaxation_time_1e18_per_ohm_m_s": {"300 K": [0.011, 0.11, 1.0, 7.0], "600 K": [0.0062, 0.062, 0.6, 4.9], "900 K": [0.0046, 0.046, 0.45, 4.0]}, "conductivity_over_relaxation_time_by_axis_1e18_per_ohm_m_s": {"best conducting": {"300 K": [0.026, 0.25, 2.4, 17], "600 K": [0.015, 0.15, 1.5, 12], "900 K": [0.011, 0.11, 1.1, 9.5]}, "second": {"300 K": [0.0041, 0.04, 0.37, 2.0], "600 K": [0.002, 0.02, 0.19, 1.5], "900 K": [0.0015, 0.015, 0.15, 1.4]}, "third": {"300 K": [0.0036, 0.036, 0.33, 1.7], "600 K": [0.0017, 0.017, 0.16, 1.2], "900 K": [0.0013, 0.013, 0.13, 1.1]}}, "fermi_level_below_the_valence_band_top_eV": {"300 K": [-0.13, -0.07, 0.0, 0.08], "600 K": [-0.33, -0.21, -0.09, 0.04], "900 K": [-0.55, -0.38, -0.2, 0.0]}, "conductivity_mass_in_electron_masses": {"300 K": [2.5, 2.6, 2.7, 4.0], "600 K": [4.6, 4.6, 4.7, 5.7], "900 K": [6.1, 6.1, 6.2, 7.1]}, "seebeck_mass_in_electron_masses": {"300 K": [3.2, 3.2, 3.3, 3.7], "600 K": [3.3, 3.3, 3.3, 3.2], "900 K": [3.0, 3.0, 3.0, 2.9]}, "highest_power_factor_over_relaxation_time_1e10_W_per_m_K2_s": {"300 K": 8.9, "600 K": 12, "900 K": 14}, "doping_at_that_power_factor_per_cm3": {"300 K": 4e+20, "600 K": 7e+20, "900 K": 1e+21}, "seebeck_coefficient_at_that_power_factor_microvolt_per_K": {"300 K": 158, "600 K": 188, "900 K": 191}, "gap_of_these_bands_eV": 4.62}, "structure": {"cell": {"a": 12.41, "b": 5.129, "c": 16.137, "beta": 105.62}, "sites": [["Y", "8f", 0.1188, 0.2487, 0.0367], ["Te", "8f", 0.121, 0.2206, 0.6985], ["Te", "8f", 0.1287, 0.2194, 0.3744], ["O", "4e", 0, 0.652, 0.25], ["O", "8f", 0.0242, 0.0813, 0.5959], ["O", "8f", 0.0707, 0.3906, 0.4553], ["O", "8f", 0.1464, 0.4444, 0.1671], ["O", "8f", 0.2075, 0.0448, 0.9465], ["O", "8f", 0.2468, 0.0642, 0.6263]], "relaxed_in": "r²SCAN", "starting_structure": "a calculated one from the Materials Project"}, "ground_state": {"method": "r²SCAN", "program": "dft", "energy_above_hull_meV_per_atom": 0, "magnetic_order": "none"}, "notes_on_the_results": {"notes": ["The bands are r²SCAN's, corrected by a fit to HSE06's own levels at 36 k-points. Near the edges the fit misses a point that is left out of it by about 3 meV, on average.", "The bands have a gap of 4.62 eV, against a gap of 3.80 eV in r²SCAN with spin–orbit coupling.", "The sums count the calculated bands' states within 1.2 eV of the band edges, with BoltzTraP2's limit on the Fermi function's argument (fd._FD_XMAX) set to 60. For the second set, our script finds the mean squared velocity at each energy in bins of 0.005 meV, on up to eight randomly shifted k-meshes.", "BoltzTraP2 interpolated the bands from 1,071 k-points that symmetry leaves distinct, and misses further points near the edges by about 1 meV. The crystal's lattice planes lie up to 15.5 Å apart, so each k-point near a band edge was put on a line of 16 across the zone, at right angles to those planes. As a check, the sums were repeated with lines of half as many, and with a Fourier series that is smoother from one line to the next, each time with other random shifts. That changes the given tables of Seebeck coefficients and conductivities by 3% or less, with a coefficient's size taken as at least 86 μV/K and at most 500."]}, "run_times": {"this_property": ["r²SCAN+SOC single point with band energies, 8 runs (34 atoms, 25 k-points): from 35 s (bands at 6 k-points) to 80 s (bands at 40 k-points) on 16 vCPUs (Intel Xeon), summing to 8.3 min.", "Gaussian-process model of a hybrid's correction to the bands, 3 runs: 1 to 2 s each on 4 vCPUs (AMD EPYC), summing to 5 s.", "HSE06+SOC single point with band energies, 5 runs (34 atoms, 12 k-points, bands at 6 k-points, light settings): 3.1 to 3.9 min each on 32 vCPUs (Intel Xeon), summing to 18 min.", "r²SCAN+SOC single point with band energies, 17 runs (34 atoms, 25 k-points): from 95 s (bands at 52 k-points) to 5.1 min (bands at 51 k-points) on 16 vCPUs (Intel Xeon), summing to 51 min.", "BoltzTraP2, band interpolation and Boltzmann transport, 3 runs (34 atoms, 19 bands): from 27 s (542 irreducible k-points) to 53 s (1,071 irreducible k-points) on 4 vCPUs, summing to 2.2 min.", "Together these used 26 vCPU-hours."]}}